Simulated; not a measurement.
{"formula": "Bi12MnO20", "space_group": "C2", "property": "dielectric response", "method": {"name": "r²SCAN+U (U = 1.7 eV on Mn) finite displacements for the vibrations and the Born charges, by forces and Berry phases, and PBEsol+U (U = 3.9 eV on Mn) perturbation theory for the electronic permittivity, at 0 K, in its magnetic order and averaged over that order's domains", "program": "dft", "known_error": "In our tests on magnetic insulators, nearly all with a U, PBEsol's electronic permittivity on its own structures was typically 17% above the measured one (17 crystals, whose mean errors ran from 5 to 40%), and in CrN, where it stood in as it does here, both permittivities were about 35% above those of one measured film."}, "notes": ["r²SCAN can greatly overstate the polar distortion of a salt of Pb or Bi, and the frequencies and the static permittivity may then be well off.", "The indices and the reflectance, at normal incidence, hold well below the gap and above the vibrations, and the polarisability is by Clausius and Mossotti's relation. A single permittivity is a mean over directions, and the single index and the reflectance follow from the mean electronic permittivity. The principal indices are listed lowest first, and the birefringence is their spread.", "Tensors have x along a and y in the plane of a and b, and a Born tensor is that of the atom at its site's listed position, with a row for each direction of the field. An element's sites are numbered in the structure's order.", "The listed frequencies are harmonic, at Γ and transverse, with each degenerate set given once. Stability away from Γ wasn't calculated.", "The static permittivity is for a cell that keeps its shape, so it leaves out any part from a piezoelectric strain.", "The values leave out spin–orbit coupling.", "The remaining notes are on the crystal's structure and ground state.", "In our tests on oxides, the gap in r²SCAN with a U missed measured ones by 0.5 eV on average, and was about as often too wide as too narrow.", "r²SCAN+U can choose the wrong magnetic order, or give one to a crystal that really has none."], "caution": "Some of these results are doubtful; see the notes after them.", "structure": {"cell": {"a": 14.441, "b": 10.194, "c": 10.191, "beta": 134.83}, "sites": [["Bi", "4c", 0.0167, 0, 0.3354], ["Bi", "4c", 0.019, 0.648, 0.7005], ["Bi", "4c", 0.1744, 0.3089, 0.8511], ["Bi", "4c", 0.1761, 0.1439, 0.1942], ["Bi", "4c", 0.1786, 0.5048, 0.1616], ["Bi", "4c", 0.1881, 0.343, 0.5124], ["Mn", "2a", 0, 0.8256, 0], ["O", "4c", 0.0092, 0.4593, 0.258], ["O", "4c", 0.014, 0.1892, 0.7645], ["O", "4c", 0.0999, 0.9261, 0.0028], ["O", "4c", 0.1093, 0.7437, 0.2239], ["O", "4c", 0.1312, 0.071, 0.6204], ["O", "4c", 0.1351, 0.5761, 0.6473], ["O", "4c", 0.1955, 0.6336, 0.002], ["O", "4c", 0.197, 0.0244, 0.3955], ["O", "4c", 0.2463, 0.3166, 0.3765], ["O", "4c", 0.2457, 0.3399, 0.1115]], "relaxed_in": "r²SCAN+U (U = 1.7 eV on Mn)", "starting_structure": "a measured one from the Crystallography Open Database"}, "values": {"static_permittivity": 42.6, "electronic_permittivity": 6.57, "ionic_permittivity": 36.0, "refractive_index": 2.56, "principal_refractive_indices": [2.536, 2.551, 2.6], "birefringence": 0.064, "reflectance_below_the_gap": 0.192, "electronic_polarisability_Å3_per_formula_unit": 82.5, "static_permittivity_tensor": [[39.0, 0, 1.6], [0, 41.9, 0], [1.6, 0, 46.9]], "electronic_permittivity_tensor": [[6.51, 0, -0.01], [0, 6.43, 0], [-0.01, 0, 6.76]], "born_charges_e": [{"site": "Bi1", "mean": 4.28, "tensor": [[4.74, -0.63, -0.43], [-0.2, 3.47, 0.14], [-0.37, 0.42, 4.63]]}, {"site": "Bi2", "mean": 4.21, "tensor": [[4.61, -0.55, -0.27], [-0.38, 3.51, 0.21], [-0.38, 0.63, 4.53]]}, {"site": "Bi3", "mean": 4.29, "tensor": [[4.7, -0.11, 0.56], [-0.26, 4.47, -0.07], [1.02, -0.09, 3.69]]}, {"site": "Bi4", "mean": 4.25, "tensor": [[3.92, 0.3, -0.28], [0.46, 5.01, 0.5], [-0.47, 0.3, 3.82]]}, {"site": "Bi5", "mean": 4.2, "tensor": [[3.65, 0.12, -0.58], [-0.21, 4.87, -0.49], [-0.46, -0.35, 4.09]]}, {"site": "Bi6", "mean": 4.41, "tensor": [[3.77, -0.14, 1.07], [-0.15, 4.15, -0.05], [0.68, -0.42, 5.31]]}, {"site": "Mn", "mean": 3.35, "tensor": [[2.76, 0, -0.27], [0, 2.92, 0], [0.07, 0, 4.36]]}, {"site": "O1", "mean": -2.79, "tensor": [[-2.19, 0.46, -0.76], [0.07, -3.56, 0.23], [-0.71, 0.76, -2.61]]}, {"site": "O2", "mean": -2.69, "tensor": [[-2.46, -0.86, -0.59], [-0.49, -3.53, -0.28], [-0.73, -0.62, -2.09]]}, {"site": "O3", "mean": -2.45, "tensor": [[-2.67, -0.56, 0.02], [-0.43, -2.55, -0.04], [0.05, -0.18, -2.13]]}, {"site": "O4", "mean": -2.87, "tensor": [[-2.31, -0.27, -0.03], [-0.42, -2.4, 0.34], [-0.37, 0.36, -3.89]]}, {"site": "O5", "mean": -2.73, "tensor": [[-2.67, 0.02, 0.05], [0.03, -1.57, -0.12], [-0.56, -0.31, -3.94]]}, {"site": "O6", "mean": -2.73, "tensor": [[-4.01, 0.26, -0.55], [0.23, -1.62, 0.02], [0.04, -0.04, -2.56]]}, {"site": "O7", "mean": -2.84, "tensor": [[-2.06, -1.08, -0.14], [-1.13, -2.84, -0.16], [0.05, 0.11, -3.64]]}, {"site": "O8", "mean": -2.78, "tensor": [[-3.52, -0.2, 0.12], [0.1, -2.82, 1.07], [-0.02, 0.94, -2.0]]}, {"site": "O9", "mean": -2.77, "tensor": [[-2.32, 0.07, 1.01], [0.44, -3.09, -0.79], [1.16, -0.31, -2.91]]}, {"site": "O10", "mean": -2.67, "tensor": [[-2.57, 0.34, 0.95], [0.81, -2.96, -0.56], [1.02, -0.27, -2.48]]}], "infrared_active_frequencies_cm-1": [39, 43, 46, 48, 49, 52, 53, 55, 59, 63, 66, 67, 82, 82, 83, 84, 87, 87, 94, 96, 97, 99, 99, 105, 110, 111, 112, 115, 116, 125, 125, 126, 128, 129, 130, 138, 144, 158, 166, 167, 168, 184, 187, 192, 202, 206, 211, 214, 227, 227, 234, 252, 256, 270, 271, 275, 280, 283, 289, 298, 300, 312, 314, 324, 354, 357, 359, 365, 365, 374, 378, 380, 451, 452, 455, 457, 460, 483, 486, 489, 505, 523, 526, 528, 552, 556, 568, 581, 586, 608, 621, 623, 626, 630, 684, 695], "permittivity_that_each_adds": [2.39, 2.46, 2.17, 1.53, 1.17, 0.9, 0.48, 0.01, 0.11, 0.29, 0.17, 0.0, 0.16, 0.43, 0.09, 0.04, 0.34, 0.37, 1.65, 3.56, 0.33, 0.13, 1.39, 1.45, 0.13, 0.22, 0.33, 0.88, 0.36, 1.51, 0.45, 0.19, 0.02, 0.27, 0.35, 0.29, 0.05, 0.0, 0.35, 0.01, 0.73, 0.0, 0.26, 0.05, 0.05, 0.38, 0.04, 0.16, 0.83, 1.17, 0.58, 0.02, 0.03, 0.26, 0.06, 0.06, 0.45, 0.14, 0.09, 0.31, 0.51, 0.23, 0.64, 0.05, 0.01, 0.11, 0.05, 0.0, 0.01, 0.01, 0.0, 0.0, 0.01, 0.2, 0.01, 0.27, 0.28, 0.01, 0.08, 0.0, 0.21, 0.12, 0.14, 0.06, 0.0, 0.0, 0.02, 0.07, 0.07, 0.05, 0.01, 0.0, 0.0, 0.0, 0.01, 0.04], "other_optical_frequencies_cm-1": [], "highest_polar_longitudinal_frequency_cm-1": 706}, "measured": ["Measured on Bi12MnO20 (I23): static permittivity 39.4 (ceramic, microwave frequency, oxygen deficient).", "Measured on Bi12MnO20 (I23): static permittivity 39.4 (ceramic, microwave frequency, slightly oxygen-deficient)."], "ground_state": {"method": "r²SCAN+U", "program": "dft", "energy_above_hull_meV_per_atom": 23, "magnetic_order": "ferromagnetic", "kind_of_order_is_decided_in_this_method": false}, "notes_on_the_results": {"notes": ["Perturbation theory here doesn't take r²SCAN with spin, so the electronic permittivity is PBEsol+U's, on the same structure. HSE06 gave no electronic permittivity. One of its runs stopped before its end. So PBEsol stood in for HSE06, with a U of 3.9 eV on Mn. In our tests PBEsol+U's value was 8 to 34% above HSE06's in seven magnets, and 81% in one with a narrow gap, so it doesn't compare well with another crystal's in HSE06.", "Of the 36.0 that the ions add to the mean permittivity, 3.56 comes from the vibration at 96 cm⁻¹ (kinetic energy 60% Bi, 29% O and 11% Mn). The lowest vibration that adds 0.1 or more is at 39 cm⁻¹ (94% Bi), and adds 2.39. The polar vibrations' mean frequency, weighted by what each adds and taken over inverse squares, is 70 cm⁻¹.", "The lowest optical vibration's kinetic energy is 94% Bi, and the highest one's 73% O and 27% Mn.", "With so narrow a gap the electronic permittivity can be far off.", "Whether it has a gap depends on its magnetic state, since it is a metal in at least one other that was tried.", "For comparison, the crystal was relaxed again and calculated wholly in PBEsol, with a U of 3.9 eV on Mn. Its volume there is 2.5% smaller, and its space group is I222. That gives a mean electronic permittivity of 6.81 and a static one of 43.9, with the lowest vibration at 41 cm⁻¹. That relaxation, and any run in PBEsol with phonons or Berry phases, count in this record's times, but not in its values.", "The remaining notes are on the crystal's structure and ground state.", "An atom of Mn has a shortest bond of 1.75 Å, against 1.91 in the starting structure. So it may have ended in a lower spin state than the real crystal's, and then the structure, moments and gap aren't the real one's.", "The crystal's relaxation began in space group I23 with 33 atoms in the primitive cell, and didn't keep that symmetry.", "The magnetic order is undecided, since the lowest states are too close to rank with confidence. The spins lie 8.8 Å or more apart and hardly couple, so they would be paramagnetic at all but the lowest temperatures.", "The gap depends on the order: in r²SCAN+U and on the same k-points, another state, with opposed spins and no net moment, has a gap that is 0.06 eV wider."]}, "run_times": {"this_property": ["r²SCAN+U finite-difference Γ-point phonons with their ground state (33 atoms, 48 k-points, spin-polarised): 5.2 h on 16 vCPUs (AMD EPYC).", "r²SCAN+U single point with Berry-phase polarisation, 199 runs (33 atoms, 5×5×5 k-mesh, spin-polarised): 9.1 to 21 min each on 16 vCPUs, summing to 41 h.", "HSE06 single point (33 atoms, 3×3×3 k-mesh, spin-polarised): 2.2 h on 16 vCPUs (AMD EPYC).", "HSE06 DFPT permittivity and Born charges with their ground state, unfinished (33 atoms, 3×3×3 k-mesh, spin-polarised): 15 h on 32 vCPUs (AMD EPYC).", "PBEsol+U single point, 2 runs (33 atoms, spin-polarised): 33 s (3×3×3 k-mesh) and 2.2 min (96 k-points) on 16 vCPUs (AMD EPYC).", "PBEsol+U single point with band energies, 4 runs (33 atoms, 96 k-points, spin-polarised): from 2.5 min (bands at 36 k-points) to 4.0 min (bands at 121 k-points) on 16 vCPUs (AMD EPYC), summing to 14 min.", "PBEsol+U DFPT permittivity and Born charges with their ground state (33 atoms, 48 k-points, 4×4×4 k-mesh for the field's response in a reduced basis, spin-polarised): 12 min on 32 vCPUs (AMD EPYC).", "PBEsol+U relaxation, 2 runs (33 atoms, spin-polarised): 1.9 min (96 k-points, 2 steps) and 9.6 min (48 k-points, 22 steps) on 16 vCPUs (AMD EPYC).", "PBEsol+U DFPT Γ-point phonons, permittivity and Born charges with their ground state (33 atoms, 48 k-points, 4×4×4 k-mesh for the field's response in a reduced basis, spin-polarised): 4.6 h on 32 vCPUs (AMD EPYC).", "Together these used 1405 vCPU-hours."]}}